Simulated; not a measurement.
{"formula": "LiTl2VCl5", "space_group": "Cmc2_1", "property": "Bader charges", "method": {"name": "r²SCAN+U+rVV10 (U = 1 eV on V), with Bader's analysis of the density", "program": "our DFT code", "known_error": "In our tests on over 100 crystals, our DFT code's and VASP's mean charges of an element differed by 0.01 e in the median, and by about 0.3 e at most, in perchlorates, where our DFT code's match a calculation with all the electrons."}, "notes": ["Sites are numbered by element in the order of the structure's list, and are given only where an element's atoms differ by 0.05 e or more.", "A Bader charge is not an oxidation state: in a salt it's usually smaller, and in an alloy it also counts how the atoms share the space.", "Our own script averages the atoms' charges, and gives any maximum of the density on a bond between two like atoms of a non-metal or metalloid to those atoms.", "The values leave out spin–orbit coupling.", "The remaining notes are on the crystal's structure and ground state.", "In our tests on five chlorides and bromides, the gap in r²SCAN with a U was up to 1.5 eV too narrow.", "With spin–orbit coupling a gap in r²SCAN+U+rVV10 is usually too narrow, so it needn't be nearer the real one than the gap without.", "r²SCAN+U+rVV10 can choose the wrong magnetic order, or give one to a crystal that really has none."], "caution": "The crystal's structure or ground state is in some doubt; see the notes after the results.", "structure": {"cell": {"a": 3.844, "b": 17.949, "c": 13.058}, "sites": [["Li", "4a", 0, 0.0613, 0], ["Tl", "4a", 0, 0.3678, 0.1427], ["Tl", "4a", 0, 0.3961, 0.7718], ["V", "4a", 0, 0.2919, 0.4297], ["Cl", "4a", 0, -0.0004, 0.1521], ["Cl", "4a", 0, 0.1546, 0.4524], ["Cl", "4a", 0, 0.1907, 0.0573], ["Cl", "4a", 0, 0.2205, 0.8054], ["Cl", "4a", 0, 0.4321, 0.4]], "relaxed_in": "r²SCAN+U+rVV10 (U = 1 eV on V)", "starting_structure": "a calculated one from the Alexandria database"}, "values": {"mean_charges_e": {"Li": 0.9, "Tl": 0.75, "V": 1.44, "Cl": -0.77}, "charges_of_unlike_sites_e": {"Cl1": -0.76, "Cl2": -0.73, "Cl3": -0.78, "Cl4": -0.74, "Cl5": -0.83}, "mean_basin_volumes_Å3": {"Li": 3.6, "Tl": 29.6, "V": 11.8, "Cl": 30.1}}, "ground_state": {"method": "r²SCAN+U+rVV10", "program": "our DFT code", "energy_above_hull_meV_per_atom": 30, "magnetic_order": "ferromagnetic", "kind_of_order_is_decided_in_this_method": false}, "notes_on_the_results": {"notes": ["The remaining notes are on the crystal's structure and ground state.", "The magnetic order is undecided, since the lowest states are too close to rank with confidence.", "The gap depends on the order: in r²SCAN+U+rVV10 and on the same k-points, another state, with opposed spins and no net moment, has a gap that is 0.05 eV wider."]}, "run_times": {"this_property": ["Our DFT code, r²SCAN+U+rVV10 single point with Bader charges (18 atoms, 120 k-points, spin-polarised): 28 s on 16 vCPUs (AMD EPYC)."]}}